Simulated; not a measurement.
{"formula": "C6H15BrN2O4", "space_group": "P2_1", "property": "effective masses", "method": {"name": "r²SCAN+rVV10 without spin–orbit coupling or phonons, as the bare bands' conductivity masses, averaged over each edge's carriers at 300 K", "program": "The DFT code and BoltzTraP2 26.3.1"}, "notes": ["A carrier's mass is the harmonic mean over directions.", "The distance to the next band is the least at one k-point, among the states within 0.1 eV of the edge.", "A density-of-states mass gives the effective density of states at 300 K, and can lie under the conductivity mass where a band isn't parabolic.", "Values are capped at 50 mₑ. A heavier mass is only rough, and the interpolation's noise can make it far too light.", "Coordinates of k are in the reciprocal axes of the conventional cell.", "The remaining notes are on the crystal's structure and ground state.", "In a crystal of molecules, the gap in r²SCAN+rVV10 was typically 35 to 45% narrower than by G₀W₀ in our tests."], "caution": "Some of these results are doubtful; see the notes after them.", "values": {"electron_mass_mₑ": 13, "electron_masses_by_direction_mₑ": {"along b": 7.3, "at 15° from a": 17, "at 15° from the normal to the ab plane": 31}, "electron_density_of_states_mass_mₑ": 13, "effective_density_of_conduction_states_at_300_K_per_cm3": 1.1e+21, "conduction_bottom_at": "Γ", "distance_to_the_next_conduction_band_eV": 0.0, "hole_mass_mₑ": 9.7, "hole_masses_by_direction_mₑ": {"along b": 3.6, "at 4° from the normal to the bc plane": "over 50", "at 4° from c": "over 50"}, "hole_density_of_states_mass_mₑ": 8.0, "effective_density_of_valence_states_at_300_K_per_cm3": 5.7e+20, "valence_top_at": "zone-boundary point k = (0.5, 0, 0)", "distance_to_the_next_valence_band_eV": 0.03}, "structure": {"cell": {"a": 9.123, "b": 5.158, "c": 11.088, "beta": 91.1}, "sites": [["C", "2a", 0.1182, 0.0384, 0.3869], ["C", "2a", 0.1166, 0.0037, 0.8859], ["C", "2a", 0.2761, 0.9729, 0.3601], ["C", "2a", 0.2692, 0, 0.9432], ["C", "2a", 0.2974, 0.7023, 0.3086], ["C", "2a", 0.2959, 0.2356, 0.0233], ["H", "2a", 0.0519, 0.0183, 0.305], ["H", "2a", 0.0357, 1.0065, 0.9568], ["H", "2a", 0.0745, 0.9094, 0.4556], ["H", "2a", 0.1005, 0.1751, 0.8293], ["H", "2a", 0.1104, 0.2383, 0.4187], ["H", "2a", 0.0978, 0.8312, 0.8308], ["H", "2a", 0.2208, 0.4651, 0.1764], ["H", "2a", 0.285, 0.826, 0.998], ["H", "2a", 0.3177, 0.1094, 0.2938], ["H", "2a", 0.351, 0.8527, 0.5307], ["H", "2a", 0.3485, 0.174, 0.5138], ["H", "2a", 0.3804, 0.1596, 0.7982], ["H", "2a", 0.3708, 0.8362, 0.7941], ["H", "2a", 0.4794, 0.9984, 0.4478], ["H", "2a", 0.4864, -0.0175, 0.894], ["O", "2a", 0.2062, 0.6542, 0.2212], ["O", "2a", 0.2176, 0.2422, 0.1164], ["O", "2a", 0.3943, 0.5564, 0.3475], ["O", "2a", 0.3883, 0.401, 0.9933], ["N", "2a", 0.37, 0.0016, 0.4702], ["N", "2a", 0.3845, -0.0056, 0.85], ["Br", "2a", 0.2962, 0.5065, 0.6546]], "relaxed_in": "r²SCAN+rVV10", "starting_structure": "a measured one from the Crystallography Open Database"}, "ground_state": {"method": "r²SCAN+rVV10", "program": "dft", "energy_above_hull_meV_per_atom": 99, "magnetic_order": "none"}, "notes_on_the_results": {"notes": ["Holes, whose edge lies at the zone-boundary point k = (0.5, 0, 0): 3.61 mₑ along b, 51 at 4° from the normal to the bc plane and 84 at 4° from c, with a harmonic mean of 9.72. Their density-of-states mass, with all bands and valleys, is 8.03 mₑ. At the edge's own wavevector, the next band lies 0.09 eV lower. Among the states within 0.1 eV of the edge, that vertical distance falls to about 0.03 eV.", "HSE06 puts the valence top at Γ, so the holes' masses may differ from these.", "The remaining notes are on the crystal's structure and ground state.", "Its volume ends 5% smaller than in the measured structure from which it began. The calculation leaves out thermal and zero-point expansion."], "on_the_method": {"known_error": "We have no test on crystals of molecules or on bands as narrow as its electrons' and holes', whose masses depend strongly on the functional, and whose real carriers often hop as small polarons."}}, "run_times": {"this_property": ["r²SCAN+rVV10 single point with band energies, 5 runs (56 atoms, 24 k-points): from 9 s (bands at 5 k-points) to 74 s (bands at 320 k-points) on 16 vCPUs, summing to 3.5 min.", "BoltzTraP2, band interpolation and Boltzmann transport (56 atoms, 12 bands, 214 irreducible k-points): 4 s on 4 vCPUs (AMD EPYC).", "Together these used 56 vCPU-minutes."]}}